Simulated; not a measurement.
{"formula": "K4BeAs2", "space_group": "R-3m", "property": "large polarons", "method": {"name": "r²SCAN+rVV10, by Fröhlich's model and Feynman's solution of it, from the band masses, the Born charges and the vibrations at Γ, with the response to a field in r²SCAN", "program": "dft", "known_error": "In our tests on six simple semiconductors and halides, the electrons' coupling lay within 20% of the value that follows from measurements in five (listed by Devreese, arXiv:cond-mat/0004497) and was half of it in CuCl (whose measured phonon we took from memory), and holes, edges of d or f bands and compounds of Pb, Bi or Po weren't tested."}, "notes": ["Spin–orbit coupling is left out. Where an edge is made of the levels of As, other than s levels, it can change that carrier's mass severalfold, and the other values change with the mass.", "Masses are in electron masses, at the polar phonons' energy from each band edge, and α is the Fröhlich coupling. The model leaves out short-range forces, which can trap a carrier whatever its α.", "Here k is in the reciprocal vectors of the cell that is given.", "The remaining notes are on the crystal's structure and ground state.", "The gap in r²SCAN+rVV10 is typically 20 to 30% too narrow, by our tests."], "caution": "Some of these results are doubtful; see the notes after them.", "structure": {"cell": {"a": 5.631, "c": 25.733}, "sites": [["K", "6c", 0, 0, 0.2085], ["K", "6c", 0, 0, 0.3756], ["Be", "3a", 0, 0, 0], ["As", "6c", 0, 0, 0.0803]], "relaxed_in": "r²SCAN+rVV10", "starting_structure": "a measured one from the Crystallography Open Database"}, "values": {"electron_frohlich_coupling": 1.53, "electron_polaron_binding_meV": 30, "electron_polaron_mass_m_e": 0.38, "hole_frohlich_coupling": 6.67, "hole_polaron_binding_meV": null, "hole_polaron_mass_m_e": null, "mean_longitudinal_polar_phonon_meV": 19}, "ground_state": {"method": "r²SCAN+rVV10", "program": "dft", "energy_above_hull_meV_per_atom": 0, "magnetic_order": "none"}, "notes_on_the_results": {"notes": ["ε∞ is 4.20 and ε₀ is 7.57, and 1/ε∞ − 1/ε₀, as a mean over directions, is 0.105. The longitudinal polar modes that screen most lie between 11 and 19 meV.", "Electrons, at Γ: the conductivity mass is 0.29, and α uses ⟨√m⟩² = 0.29. Summed over the polar modes, α is 1.53, and with a mean phonon of 19 meV the length √(ħ/2mω) is 26.6 Å. The polaron is bound by 29.5 meV, and its mass is 0.38.", "Holes, at the zone-boundary point k = (0, 0.5, 1): the conductivity mass is 2.9, and α uses ⟨√m⟩² = 5.3. Summed over the polar modes, α is 6.67, and with a mean phonon of 19 meV the length √(ħ/2mω) is 6.2 Å. The polaron is bound by 143 meV, and its mass is 140. With the band's anisotropy, the coupling adds to the polaron's mass, to first order, as α = 11.37 would in a round band. By direction and band, the masses run from about 1.0 to 65 or more, so one mass stands for them only roughly. The polaron's binding and mass count as no value, since so strongly coupled a carrier may well trap itself and hop, which a large polaron's model doesn't describe. Many carriers would lie further from the edge than the band was followed, so the conductivity mass and the polaron's mass are rough. At Γ the valence bands are within 0.03 eV of this edge, which a parabola with that conductivity mass wouldn't be, so the holes' values are rough.", "Each band within 0.12 eV of an edge is calculated out to 0.4 Å⁻¹ from it, and interpolated smoothly between the calculated directions. The conductivity mass is from the carriers' mean squared speed in those bands, by Boltzmann's weights. Their kT is set to two fifths of the phonons' energy, so that a parabolic band's current would be carried at that energy.", "For the coupling and the range of masses, a band is taken as a parabola in each direction, which understates α and the polaron's mass where it flattens further out. Where it doesn't reach the phonons' energy, the parabola is fitted where it comes nearest to that, and is rough. In the coupling, a split-off band counts by its Boltzmann factor at 300 K, or is left out if it's over 0.04 eV away and flat in some direction. A polaron's mass is the conductivity mass times the factor that Feynman's whole solution gives for the ellipsoid that best fits its band.", "With so narrow a calculated gap, ε∞ and a light band's mass can be far off, and the polarons' values with them."]}, "run_times": {"this_property": ["r²SCAN+rVV10 finite-difference Γ-point phonons with their ground state (7 atoms, 108 k-points): 27 s on 16 vCPUs (AMD EPYC).", "r²SCAN DFPT permittivity and Born charges with their ground state (7 atoms, 108 k-points, further k-points of its own for the field's response): 14 s on 16 vCPUs (AMD EPYC).", "r²SCAN+rVV10 single point with band energies, 2 runs (7 atoms, 49 k-points): 4 s (bands at 11 k-points) and 7 s (bands at 56 k-points) on 4 vCPUs (AMD EPYC).", "r²SCAN+rVV10 single point with band energies (7 atoms, 49 k-points, bands at 98 k-points): 8 s on 16 vCPUs (AMD EPYC).", "Together these used 14 vCPU-minutes."]}}